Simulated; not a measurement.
{"formula": "SrLaON", "space_group": "Pmma", "property": "effective masses", "method": {"name": "r²SCAN without spin–orbit coupling or phonons, as the bare bands' conductivity masses, averaged over each edge's carriers at 300 K", "program": "The DFT code and BoltzTraP2 26.3.1", "known_error": "In our tests against HSE06 with spin–orbit coupling, r²SCAN's mean masses were 8% off for the electrons of 12 semiconductors and 13% off for the holes of nine, which were mostly too light."}, "notes": ["A carrier's mass is the harmonic mean over directions.", "The distance to the next band is the least at one k-point, among the states within 0.1 eV of the edge.", "Values are capped at 50 mₑ. A heavier mass is only rough, and the interpolation's noise can make it far too light.", "The remaining notes are on the crystal's structure and ground state.", "The gap in r²SCAN is typically 20 to 30% too narrow, by our tests."], "structure": {"cell": {"a": 5.213, "b": 4.547, "c": 7.022}, "sites": [["Sr", "2e", 0.25, 0, 0.1787], ["La", "2f", 0.25, 0.5, 0.6779], ["O", "2e", 0.25, 0, 0.8217], ["N", "2f", 0.25, 0.5, 0.3483]], "relaxed_in": "r²SCAN", "starting_structure": "a calculated one from the Open Quantum Materials Database"}, "values": {"electron_mass_mₑ": 0.41, "electron_masses_by_direction_mₑ": {"along c": 0.3, "along b": 0.41, "along a": 0.68}, "electron_density_of_states_mass_mₑ": 0.43, "effective_density_of_conduction_states_at_300_K_per_cm3": 7.1e+18, "conduction_bottom_at": "Γ", "distance_to_the_next_conduction_band_eV": 0.59, "hole_mass_mₑ": 0.7, "hole_masses_by_direction_mₑ": {"along a": 0.24, "along b": 7.3, "along c": "over 50"}, "hole_density_of_states_mass_mₑ": 3.3, "effective_density_of_valence_states_at_300_K_per_cm3": 1.5e+20, "valence_top_at": "Γ", "distance_to_the_next_valence_band_eV": 0.21}, "ground_state": {"method": "r²SCAN", "program": "dft", "energy_above_hull_meV_per_atom": 91, "magnetic_order": "none"}, "notes_on_the_results": {"notes": ["Holes, whose edge lies at Γ: 0.24 mₑ along a, 7.30 along b and 110 along c, with a harmonic mean of 0.70. Their density-of-states mass, with all bands and valleys, is 3.32 mₑ. At the edge's own wavevector, the next band lies 0.34 eV lower. Among the states within 0.1 eV of the edge, that vertical distance falls to about 0.21 eV."]}, "run_times": {"this_property": ["r²SCAN single point with band energies (8 atoms, 72 k-points, bands at 69 k-points): 26 s on 4 vCPUs (Intel Xeon).", "r²SCAN single point with band energies, 5 runs (8 atoms, 72 k-points): from 5 s (bands at 245 k-points) to 19 s (bands at 320 k-points) on 16 vCPUs, summing to 48 s.", "BoltzTraP2, band interpolation and Boltzmann transport (8 atoms, 5 bands, 743 irreducible k-points): 30 s on 4 vCPUs (Intel Xeon).", "Together these used 17 vCPU-minutes."]}}